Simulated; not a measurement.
{"formula": "CaTiMo(PO4)3", "space_group": "R3c", "property": "electric field gradients and quadrupole couplings", "method": {"name": "r²SCAN+U (U = 1.4 eV on Ti and 2.7 eV on Mo)", "program": "dft", "known_error": "In our tests on 74 crystals, none a known magnet or with a U, 83 quadrupole couplings lay typically 10% from the measured ones, but small ones can be far off, and in four salts with nearly degenerate d orbitals Fe's Mössbauer splittings were mostly 1.6 to 3 times too large."}, "notes": ["The gradients are for atoms at rest. Vzz is the tensor's principal value of largest size. A coupling is the size of eQVzz/h, for the isotope's tabulated quadrupole moment Q (Stone, IAEA, INDC(NDS)-0833, 2021). A site's number counts its element's sites in the structure's order.", "The gradients are those of the magnetic state, whose order, uneven filling of the orbitals or slight distortion can give a site a gradient or an asymmetry that the structure's symmetry forbids. Where it makes a site's atoms differ, the largest is given. An NQR line leaves out the hyperfine field of that order, which would split it.", "The remaining notes are on the crystal's structure and ground state.", "The gap in r²SCAN+U may be too narrow, but a U on Mo or W can also open a gap in a crystal that is really a metal.", "r²SCAN+U can choose the wrong magnetic order, or give one to a crystal that really has none."], "caution": "Some of these results are doubtful; see the notes after them.", "structure": {"cell": {"a": 8.699, "c": 21.912}, "sites": [["Ca", "6a", 0, 0, -0.0012], ["Ti", "6a", 0, 0, 0.1483], ["Mo", "6a", 0, 0, 0.3562], ["P", "18b", 0.0093, 0.2969, 0.2509], ["O", "18b", 0.0079, 0.1904, 0.9176], ["O", "18b", 0.0149, 0.1945, 0.1933], ["O", "18b", 0.1329, 0.4643, 0.9755], ["O", "18b", 0.1812, 0.4801, 0.2496]], "relaxed_in": "r²SCAN+U (U = 1.4 eV on Ti and 2.7 eV on Mo)", "starting_structure": "a calculated one from the Materials Project"}, "values": {"sites": {"Ca": {"Vzz_1e21_V_per_m2": -4.59, "asymmetry": 0.0, "isotope": "43Ca", "quadrupole_coupling_size_MHz": 4.53, "highest_NQR_line_MHz": 0.971}, "Ti": {"Vzz_1e21_V_per_m2": -0.38, "asymmetry": 0.0, "Vzz_axis": "along c", "isotope": "49Ti", "quadrupole_coupling_size_MHz": 2.3, "highest_NQR_line_MHz": 0.492}, "Mo": {"Vzz_1e21_V_per_m2": 2.27, "asymmetry": 0.0, "isotope": "95Mo", "quadrupole_coupling_size_MHz": 1.21, "highest_NQR_line_MHz": 0.363}, "P": {"Vzz_1e21_V_per_m2": 2.0, "asymmetry": 0.87}, "O1": {"Vzz_1e21_V_per_m2": 9.72, "asymmetry": 0.45, "isotope": "17O", "quadrupole_coupling_size_MHz": 6.02, "highest_NQR_line_MHz": 1.74}, "O2": {"Vzz_1e21_V_per_m2": 10.1, "asymmetry": 0.1, "isotope": "17O", "quadrupole_coupling_size_MHz": 6.23, "highest_NQR_line_MHz": 1.86}, "O3": {"Vzz_1e21_V_per_m2": 9.75, "asymmetry": 0.24, "isotope": "17O", "quadrupole_coupling_size_MHz": 6.03, "highest_NQR_line_MHz": 1.79}, "O4": {"Vzz_1e21_V_per_m2": 9.38, "asymmetry": 0.48, "isotope": "17O", "quadrupole_coupling_size_MHz": 5.81, "highest_NQR_line_MHz": 1.67}}}, "ground_state": {"method": "r²SCAN+U", "program": "dft", "energy_above_hull_meV_per_atom": 13, "magnetic_order": "antiferromagnetic"}, "notes_on_the_results": {"notes": ["Where the asymmetry is near 1, Vzz's sign and axis say little."]}, "run_times": {"this_property": ["r²SCAN+U single point with electric field gradients (36 atoms, 108 k-points, spin-polarised): 60 s on 16 vCPUs (AMD EPYC)."]}}